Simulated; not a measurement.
{"formula": "BaTiO3", "space_group": "P4mm", "property": "point defect", "of": {"defect": "Cu on Ti's site"}, "method": {"name": "DD-RSH-CAM supercell at one k-point, with the atoms relaxed from where r²SCAN left them after a search in PBEsol, and corrected for its size, with r²SCAN's changes of energy in a larger supercell of 130 atoms", "program": "VASP 6.6.1, with our DFT code for the band gap and the permittivities, and pydefect 0.10.1 for the correction", "known_error": "Only four levels of V to Ni in semiconductors were checked, which were 0.5 eV from measured ones on average and up to 1.2; those tests had no larger supercell and no relaxation in the hybrid. This method failed a later check on 3d metals on a host atom's site, though it would have passed without the cases in Ge. It missed 4 of 13 measured levels, and we allowed at most a fifth. With each missed one put at a band edge, it was off by 27% of the gap on average, and a guess of mid-gap by 28%. That leaves out 32 more, which it hadn't settled or hadn't been run for. Of the 8 in hosts other than Ge it missed 1, and was off by 19%, against that guess's 23%."}, "notes": ["Each charge's spin was chosen at a k-point that splits degenerate levels, and in PBEsol unless another came close there, so a higher one may be the true one. Only the nearest neighbours are listed, so longer bonds may be left out.", "The remaining notes are on the crystal's structure and ground state.", "The gap in r²SCAN is typically 20 to 30% too narrow, by our tests."], "caution": "Some of these results are doubtful; see the notes after them.", "values": {"host_band_gap_eV": 4.34, "stable_charges": [0, -1, -2, -3], "further_charges_may_be_stable": true, "transition_levels": [{"charges": "0/-1", "above_valence_band_eV": null, "below_conduction_band_eV": null}, {"charges": "-1/-2", "above_valence_band_eV": 1.07, "below_conduction_band_eV": 3.27}, {"charges": "-2/-3", "above_valence_band_eV": 4.15, "below_conduction_band_eV": 0.19}], "capture_of_a_carrier": {"charge_before": -1, "captures": "electron", "zero_phonon_line_eV": 3.27, "relaxation_energy_eV": 1.24, "mean_phonon_energy_meV": 55, "huang_rhys_factor": 22.6, "classical_barrier_to_nonradiative_capture_eV": 0.84, "emission_peak_if_radiative_eV": 2.04, "emission_width_at_300_K_eV": 0.69}}, "structure": {"cell": {"a": 3.972, "c": 4.113}, "sites": [["Ba", "1a", 0, 0, 0], ["Ti", "1b", 0.5, 0.5, 0.4819], ["O", "1b", 0.5, 0.5, 0.0391], ["O", "2c", 0.5, 0, 0.5222]], "relaxed_in": "r²SCAN", "starting_structure": "a measured one from the Crystallography Open Database"}, "ground_state": {"method": "r²SCAN", "program": "our DFT code", "energy_above_hull_meV_per_atom": 0, "magnetic_order": "none"}, "notes_on_the_results": {"notes": ["By its imaginary polar vibration the perfect crystal would distort at 0 K, and these numbers are for the undistorted form.", "Charges from −1 to −3 were calculated, in a supercell of 60 atoms whose images lie 9.8 Å apart. There, at one mean-value k-point, away from Γ, VASP relaxed twelve defect structures with PBEsol, and then, with r²SCAN, the best at each charge that the defect held. A relaxation stops, often at its first step in the second functional, once it is predicted to gain under 4 meV more in the first or 8 meV in the second, and that gain is counted. One that runs out of steps may have up to 50 meV left. The size correction (after Kumagai and Oba) uses a static permittivity taken as 21 to over 200 by axis. In our DFT code's perturbation theory with r²SCAN a polar vibration is imaginary, at 129i cm⁻¹, so the crystal has no static permittivity of its own, and that vibration is taken as real and very soft.", "VASP then relaxed the perfect cell and three of the defect's structures in DD-RSH-CAM, on the same lattice. The perfect cell's atoms moved by up to 0.03 Å, which gained 0.13 eV, and the defect's structures were given the same moves beforehand. The valence-band top is the perfect cell's highest level, moved by r²SCAN's step from its k-point to the true top. The gap of 4.34 eV is DD-RSH-CAM's by our DFT code on r²SCAN's structure, plus the 0.06 eV by which relaxing widened it at the cell's k-point. DD-RSH-CAM's share of exact exchange falls from 100% at short range to 18% at long range, which is the inverse of the crystal's electronic permittivity, and is half way between at 0.3 Å. Where a band edge is made of d levels whose shell isn't full, DD-RSH-CAM's gap can be far too wide: by 1 to 3 eV in the monoxides from MnO to NiO (Liu et al., 2020, J. Phys.: Condens. Matter 32, 015502). In our tests it is 0.7 eV too wide in TiO₂, whose shell is empty, and in LiCoO₂, whose cobalt has no moment, it is 6.5 eV where HSE06 gives 4.2.", "With r²SCAN, VASP also relaxed the states that are stable or nearly so in a larger supercell, of 130 atoms whose images lie 12.6 Å apart, and corrected them likewise. That changed their energies by −0.01 eV at −1, +0.12 eV at −2 and +0.15 eV at −3. DD-RSH-CAM wasn't run in that cell, and its energies at those charges are given the same changes. A still larger cell might move a level by up to as much again, either way.", "As the Fermi level rises through the gap, the defect's charge goes from 0 to −1, then −2, then −3. (0/−1) isn't settled: at a charge of 0, a further hole may well be held like the one before it, but this method can't show by how much. (−1/−2) lies 1.07 eV above the valence-band top and 3.27 eV below the conduction-band bottom. (−2/−3) lies 4.15 eV above the valence-band top and 0.19 eV below the conduction-band bottom. It isn't known whether the defect can turn positive.", "Counting from the valence-band top, the study from r²SCAN's energies, in HSE06's gap of 3.3 eV, has (0/−1) not settled; (−1/−2) at 1.18 eV; (−2/−3) at 2.59 eV. That puts (−1/−2) 2.14 eV and (−2/−3) 0.72 eV below HSE06's conduction-band bottom.", "At a charge of −3, it has 6 O at 2.17 to 2.47 Å, where Ti had 6 O at 1.78 to 2.33 Å. At a charge of −2, with one unpaired electron and 85% of the atoms' spin on one Cu, it has 6 O at 2.06 to 2.32 Å, where Ti had 6 O at 1.78 to 2.33 Å. At a charge of −1, with two unpaired electrons and 82% of the atoms' spin on one Cu and one O, it has 6 O at 2.07 to 2.26 Å, where Ti had 6 O at 1.78 to 2.33 Å.", "The defect's own relaxation in DD-RSH-CAM gained 0.58 eV at −1, 0.11 eV at −2 and 0.26 eV at −3.", "At a charge of −1 the defect can capture an electron from the conduction-band bottom, which frees 3.27 eV. The atoms then move, by 2.3 amu^½ Å in mass-weighted distance, and give 1.24 eV to phonons, so the emission peaks at 2.04 eV. Of that relaxation, 0.39 eV is the correction for the cell's size, mostly for the ions' polarisation beyond it. The motion and its forces are only those within the cell. By the forces that set off that motion, the phonons' mean energy is 55 meV, and so the Huang–Rhys factor is 23. That makes the band 0.61 eV wide at half its height in the cold, and 0.69 eV at 300 K. The two states' parabolas cross 0.84 eV up, which is the classical barrier to capture without light. Any error in DD-RSH-CAM's gap passes into these energies. Stiff modes rule the phonons' mean energy, so the Huang–Rhys factor is a lower bound. This isn't the light of a transition within Cu's own d or f shells, which wasn't calculated. This hybrid's light wasn't checked against measurement.", "Where Cu has a partly filled d or f shell, its levels are less sure, since its starting structures and spins come from semilocal functionals, and a hybrid too can misplace such a shell. That near the conduction-band bottom, and at so high a charge, (−2/−3) may not lie in the gap at all, given the error of the correction for the cell's size.", "Another form of this crystal is 2 meV per atom lower, so this one may be unstable to a distortion that this supercell can't hold.", "The functionals r²SCAN, HSE06 and DD-RSH-CAM agree that this defect can turn negative (an acceptor level), and that it is stable at a charge of 0, −1, −2 and −3. A level counts here however deep it is, and needn't dope the crystal. Further charges may be stable in each. Of the levels that can be compared, (−1/−2) differs most: r²SCAN, HSE06 and DD-RSH-CAM put it 36%, 16% and 25% of the way up their gaps, and differ by 20% of the gap. Levels that aren't settled in r²SCAN, HSE06 or DD-RSH-CAM are left out of this comparison, and the functionals may differ more on those. These results aren't independent: each hybrid starts from r²SCAN's structures and spins and tries no other charge, and r²SCAN takes HSE06's band edges."]}, "run_times": {"this_property": ["Our DFT code, r²SCAN DFPT permittivity and Born charges with their ground state (5 atoms, 250 k-points, further k-points of its own for the field's response): 17 s on 4 vCPUs (Intel Xeon).", "Our DFT code, RPA@r²SCAN dielectric matrix at one q-point with its ground state (5 atoms, 8 k-points, 582 empty bands, 150 eV screening cutoff): 5 s on 4 vCPUs (AMD EPYC).", "Our DFT code, DD-RSH-CAM single point (5 atoms, 128 k-points): 12 s on 16 vCPUs (AMD EPYC).", "Our DFT code, r²SCAN single point (5 atoms, 128 k-points): 5 s on 4 vCPUs (AMD EPYC).", "Our DFT code, HSE06 single point (5 atoms, 128 k-points): 11 s on 16 vCPUs (AMD EPYC).", "Our DFT code, r²SCAN single point with band energies (5 atoms, 250 k-points, bands at 4 k-points): 5 s on 4 vCPUs (AMD EPYC).", "Our DFT code, r²SCAN DFPT Γ-point phonons, permittivity and Born charges with their ground state (5 atoms, 250 k-points, further k-points of its own for the field's response): 31 s on 4 vCPUs (Intel Xeon).", "pydefect, finite-size charge corrections, 23 runs: 2 to 4 s each on 4 vCPUs, summing to 50 s.", "Its runs, timed or not, include those on the perfect crystal, and the semilocal search for the defect's structures."]}}